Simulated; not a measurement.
{"formula": "Sr5MgGa2", "space_group": "I4/mcm", "property": "electric field gradients and quadrupole couplings", "method": {"name": "r²SCAN", "program": "dft", "known_error": "These runs use the DFT code's usual PAW data, as the ground state did."}, "notes": ["The gradients are for atoms at rest. Vzz is the tensor's principal value of largest size. A coupling is the size of eQVzz/h, for the isotope's tabulated quadrupole moment Q (Stone, IAEA, INDC(NDS)-0833, 2021). A site's number counts its element's sites in the structure's order.", "The gradients are those of the magnetic state, whose order, uneven filling of the orbitals or slight distortion can give a site a gradient or an asymmetry that the structure's symmetry forbids. Where it makes a site's atoms differ, the largest is given. An NQR line leaves out the hyperfine field of that order, which would split it."], "caution": "Some of these results are doubtful; see the notes after them.", "structure": {"cell": {"a": 8.526, "c": 16.963}, "sites": [["Sr", "4c", 0, 0, 0], ["Sr", "16l", 0.1734, 0.6734, 0.1368], ["Mg", "4a", 0, 0, 0.25], ["Ga", "8h", 0.3955, 0.8955, 0]], "relaxed_in": "r²SCAN", "starting_structure": "a calculated one from the Alexandria database"}, "values": {"sites": {"Sr1": {"Vzz_1e21_V_per_m2": 2.82, "asymmetry": 0.0, "isotope": "87Sr", "quadrupole_coupling_size_MHz": 20.8, "highest_NQR_line_MHz": 3.47}, "Sr2": {"Vzz_1e21_V_per_m2": -3.57, "asymmetry": 0.01, "isotope": "87Sr", "quadrupole_coupling_size_MHz": 26.3, "highest_NQR_line_MHz": 4.39}, "Mg": {"Vzz_1e21_V_per_m2": -0.8, "asymmetry": 0.0, "isotope": "25Mg", "quadrupole_coupling_size_MHz": 3.86, "highest_NQR_line_MHz": 1.16}, "Ga": {"Vzz_1e21_V_per_m2": -6.4, "asymmetry": 0.41, "Vzz_axis": "at right angles to c (towards a neighbouring Ga)", "isotope": "69Ga", "quadrupole_coupling_size_MHz": 26.5, "highest_NQR_line_MHz": 13.6}}}, "ground_state": {"method": "r²SCAN", "program": "dft", "energy_above_hull_meV_per_atom": null, "magnetic_order": "ferromagnetic", "kind_of_order_is_decided_in_this_method": null}, "notes_on_the_results": {"notes": ["At Sr1, Sr2 and Mg, a coarser mesh of k-points may change the gradient by up to a quarter, or by 0.04 × 10²¹ V/m² where it is small.", "The remaining notes are on the crystal's structure and ground state.", "The magnetic order is undecided, since a rougher run with opposed spins, which are slight within the atomic spheres, ended near or below parallel spins and wasn't followed up. DFT often gives a metal weak moments that the real one lacks, so this one's may not be real.", "We don't give the energy above the hull and a verdict on whether the magnetic order is decided, which are in doubt."]}, "run_times": {"this_property": ["r²SCAN single point with electric field gradients (16 atoms, 392 k-points, spin-polarised): 57 s on 16 vCPUs (Intel Xeon).", "r²SCAN single point with electric field gradients on a coarser k-mesh as a check (16 atoms, 147 k-points, spin-polarised): 5.0 min on 4 vCPUs (Intel Xeon).", "Together these used 35 vCPU-minutes."]}}